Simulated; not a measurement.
{"formula": "RbAcMo2O7", "space_group": "P4/mmm", "property": "band gap", "method": {"name": "HSE06, without phonons or spin–orbit coupling", "program": "dft", "known_error": "In our one test on a magnet of a 4d or 5d metal HSE06's gap was about 2 eV wider than the measured one, and in 44 magnetic insulators of 3d metals it missed by 0.7 eV on average."}, "notes": ["Whether the gap is direct is judged in the zone of the magnetic cell, which is twice as large as the crystal's primitive cell and folds its bands.", "Spin–orbit coupling, which is left out, may change this gap.", "An atomic sphere holds only a third to three quarters of a 4d or 5d ion's spin.", "The remaining notes are on the crystal's structure and ground state.", "The gap in r²SCAN+U may be too narrow, but a U on Mo or W can also open a gap in a crystal that is really a metal.", "r²SCAN+U can choose the wrong magnetic order, or give one to a crystal that really has none.", "A U can give moments to a compound with one d electron that really has none, as it does the metal SrVO₃, and VO₂, whose ions really pair."], "caution": "Some of these results are doubtful; see the notes after them.", "structure": {"cell": {"a": 3.943, "c": 10.724}, "sites": [["Rb", "1a", 0, 0, 0], ["Ac", "1b", 0, 0, 0.5], ["Mo", "2h", 0.5, 0.5, 0.2949], ["O", "1d", 0.5, 0.5, 0.5], ["O", "2h", 0.5, 0.5, 0.1339], ["O", "4i", 0, 0.5, 0.3286]], "relaxed_in": "r²SCAN+U (U = 2.7 eV on Mo)", "starting_structure": "a calculated one from the Alexandria database"}, "values": {"band_gap_eV": 1.76, "gap_type": "indirect", "least_direct_gap_eV": 1.99, "band_gap_with_spin_orbit_eV": null, "sizes_of_the_largest_moments_within_atomic_spheres_μB": {"Mo": 0.39}}, "ground_state": {"method": "r²SCAN+U", "program": "dft", "energy_above_hull_meV_per_atom": 8, "band_gap_eV": 1.48, "band_gap_with_spin_orbit_eV": 1.46, "magnetic_order": "antiferromagnetic"}, "notes_on_the_results": {"notes": ["HSE06 can hold up moments and open a false gap in a compound of a 4d or 5d metal that is really a metal, as many ruthenates and molybdates are.", "HSE06 with spin–orbit coupling isn't set up here for magnets. The change that the coupling makes in r²SCAN+U would leave a gap of 1.74 eV, but what it does to this partly filled shell there needn't hold in HSE06."]}, "run_times": {"this_property": ["HSE06 single point with band energies, 2 runs (22 atoms, 3×3×3 k-mesh, bands at 3 k-points, spin-polarised): 41 to 52 s each on 32 vCPUs (Intel Xeon).", "PBEsol+U single point, 2 runs (22 atoms, 9 k-points, spin-polarised): 11 to 19 s each on 4 vCPUs (Intel Xeon).", "PBEsol+U search for the lowest filling of the orbitals (22 atoms, 9 k-points, spin-polarised, light settings): 1.9 min on 4 vCPUs (Intel Xeon).", "Together these used 59 vCPU-minutes."]}}